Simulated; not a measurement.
{"formula": "BaAg2GeSe2S2", "space_group": "C2", "property": "Bader charges", "method": {"name": "r²SCAN+rVV10, with Bader's analysis of the density", "program": "our DFT code", "known_error": "In our tests on over 100 crystals, our DFT code's and VASP's mean charges of an element differed by 0.01 e in the median, and by about 0.3 e at most, in perchlorates, where our DFT code's match a calculation with all the electrons."}, "notes": ["A Bader charge is not an oxidation state: in a salt it's usually smaller, and in an alloy it also counts how the atoms share the space.", "Our own script averages the atoms' charges, and gives any maximum of the density on a bond between two like atoms of a non-metal or metalloid to those atoms.", "The remaining notes are on the crystal's structure and ground state.", "r²SCAN+rVV10 puts Cu's and Ag's filled d levels too high, so such a compound's gap is typically 0.6 to 1.1 eV too narrow, and can close."], "structure": {"cell": {"a": 10.651, "b": 7.109, "c": 6.9, "beta": 130.51}, "sites": [["Ag", "4c", 0.1905, 0, 0.1749], ["Ba", "2a", 0, 0.4958, 0], ["Ge", "2b", 0, 0.0167, 0.5], ["Se", "4c", 0.1592, 0.8143, 0.4641], ["S", "4c", 0.16, 0.1948, 0.8474]], "relaxed_in": "r²SCAN+rVV10", "starting_structure": "a calculated one from the Open Quantum Materials Database"}, "values": {"mean_charges_e": {"Ag": 0.34, "Ba": 1.51, "Ge": 1.24, "Se": -0.79, "S": -0.92}, "mean_basin_volumes_Å3": {"Ag": 21.7, "Ba": 26.6, "Ge": 13.7, "Se": 30.3, "S": 27.2}}, "ground_state": {"method": "r²SCAN+rVV10", "program": "our DFT code", "energy_above_hull_meV_per_atom": 4, "magnetic_order": "none"}, "run_times": {"this_property": ["Our DFT code, r²SCAN+rVV10 single point with Bader charges (8 atoms, 192 k-points): 28 s on 4 vCPUs (AMD EPYC)."]}}